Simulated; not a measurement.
{"formula": "Nd2Zr2O7", "space_group": "Fd-3m", "property": "the optical frequencies, with the atoms that move in each", "method": {"name": "lattice dynamics at Γ, starting from the crystal as relaxed in optB88-vdW", "program": "VASP 6.6.1", "run_in": "optB88-vdW", "as_run": ["VASP calculated the vibrations at Γ from displacements in optB88-vdW, for the relaxed crystal."], "in_general": "The harmonic frequencies at the zone centre of the primitive cell are calculated in the ground state's own method and magnetic order, for a metal or an insulator. They leave out the longitudinal shift, anharmonicity and the rest of the zone, so they can't show that a crystal is stable. Against 15 or more crystals' measurements, r²SCAN's and HSE06's highest frequency was typically 2 or 3% off, more if soft. Our DFT code gives the force constants, or VASP the forces on displaced atoms, from which our own scripts take them. The scripts impose the crystal's symmetry and the acoustic sum rule, and find the modes.", "caveats": ["Our PAW files hold the 4f electrons of Nd in the core, as those of a trivalent ion, so its 4f moments and levels are left out unless a method treats that shell by name."]}, "notes": ["VASP calculated the vibrations at Γ from displacements in optB88-vdW, for the relaxed crystal."], "structure": {"origin_choice": 2, "cell": {"a": 10.736}, "sites": [["Nd", "16c", 0, 0, 0], ["Zr", "16d", 0.5, 0.5, 0.5], ["O", "8a", 0.125, 0.125, 0.125], ["O", "48f", 0.4154, 0.125, 0.125]], "relaxed_in": "optB88-vdW", "starting_structure": "a measured one from the Crystallography Open Database"}, "values": {"lowest_optical_vibration_at_Γ_in_cm⁻¹": 47, "highest_vibration_at_Γ_without_the_longitudinal_shift_in_cm⁻¹": 737}, "notes_on_the_results": {"notes": ["Optical vibrations at Γ in cm⁻¹, each with the element that has the largest share of its kinetic energy: 47 (×3, 99% Nd), 85 (×2, 89% Nd), 91 (×3, 47% Zr), 121 (×3, 81% Nd), 128 (×3, 94% Zr), 131 (×2, 66% O), 187 (×3, 47% Zr), 210 (×3, 93% O), 234 (77% Nd), 244 (×3, 100% O), 282 (×3, 97% O), 285 (92% Zr), 300 (×3, 100% O), 320 (×2, 100% O), 323 (×3, 51% Zr), 351 (85% O), 379 (×2, 60% Zr), 381 (×3, 90% O), 402 (×3, 100% O), 477 (100% O), 490 (×3, 91% O), 519 (×3, 100% O), 550 (×3, 100% O), 557 (×3, 98% O), 737 (×3, 100% O). In a polar crystal these are the transverse frequencies.", "Each element's frequency in cm⁻¹, if one of its atoms moved in every primitive cell, all in step, with the other atoms held, as a root mean square over sites and directions: Nd 136, Zr 232 and O 421. The root mean square of all the frequencies at Γ, with the three acoustic ones as zero, is 355 cm⁻¹."]}, "run_times": {"this_calculation": ["VASP, optB88-vdW forces in one displaced cell for Γ phonons, 10 runs (22 atoms, 3×3×3 k-mesh): 1.9 to 5.8 min each on 16 vCPUs, summing to 38 min."]}}